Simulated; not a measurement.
{"material": "NbN on CdZnTe₂(110)", "family": "semiconductors under one contact", "design": {"semiconductor": "CdZnTe2", "face": "(110)", "contact": "NbN"}, "name": "NbN on CdZnTe₂(110)", "semiconductor": "CdZnTe2", "semiconductor_face": "(110)", "contact": "NbN", "contact_structure": "rock salt", "contact_space_group": "Fm-3m", "spin": "none, so any magnetic order is left out", "terminating_element": null, "segregated_element": null, "method": "Periodic cells of alternating semiconductor and contact, each with two interfaces and its own orientation of the contact, which takes the strain. The learned potential PET-MAD chose each cell's endings and arrangement. Our DFT code then relaxed all but the semiconductor's middle in r²SCAN (PAW, 480 eV). A barrier joins r²SCAN's Fermi level to the bulk's HSE06 band edges through the electrostatic potential in that middle, with spin–orbit coupling in the valence edge. It and the interface energy are means of the cell's two interfaces. The interface energy is against the bulk semiconductor and a bulk supercell of the strained contact that is free to distort, at the chemical potentials given, which are in the middle of any range that is left free, and against the pure element for any added atoms. That supercell has the area in which the cell was searched, and is at least 8 Å thick. The interface energy with no reservoir has each cell at the potentials that favour it least, of those that the two crystals allow with the difference between the two mixed elements held as given. A relaxation has settled once its forces are under 0.12 eV/Å and the next step promises under 0.03 eV, or once they are under 0.35 eV/Å and two steps have gained under 0.03 eV.", "check_against_measurements": {"summary": "The calculated electron barriers were compared with 84 published values, for cleanly laid metals and a few silicides on 16 semiconductors, and their difference between two semiconductors under one contact was 0.42 eV off (root mean square), or 0.38 eV without two partly finished cases. Diamond, SiC, GaN and ZnO were then set aside, as their barriers had been 0.6 to 1.2 eV off in separate checks of changing the contact, and on the other eleven it was 0.30 eV off, against 0.58 eV for predicting none, with barriers that were 0.16 eV too low on average, and nearly 0.4 eV on ZnS, ZnTe and CdTe. The difference between two contacts on one III–V crystal was worse than predicting none, and so was that between two nitrides or other such compounds on Si or Ge. On Ge, counting a later comparison, six of the seven contacts that were calculated under 0.35 eV measure 0.49 to 0.60. The ordered alloys, InAs, GaSb, AlSb, AlP, BP, BAs, BeTe, CdSe, the polar faces of CdS, compound contacts on any of these but Si and Ge, hole barriers, interface energies and the effect of changing the face are unchecked.", "properties": {"electron barrier": {"bar": "missed, with an error in a change of 0.42 eV, against a bar of 0.40 and 1.50 for predicting no change, once two partly finished cases are counted", "least_change_taken_as_resolved": "0.45 eV"}}, "failed": {"a barrier's change between two contacts on one III–V crystal": "an error in a change of 0.22 eV, against a bar of 0.40 and 0.17 for predicting no change", "a barrier's change between two nitrides or other such compounds on Si or Ge": "an error in a change of 0.36 eV, against a bar of 0.40 and 0.26 for predicting no change"}}, "notes": ["every interface is clean and at 0 K; the search lets the outer 3 to 4 Å of each crystal mix, which for a reactive metal can take up most or all of the contact, as that may be only 11 Å thick", "the search is short and can miss the lowest arrangement, and the barriers have no image lowering or band bending", "the k-mesh is shifted to leave out the zone's centre, so states at a band's very edge aren't sampled; a negative barrier means that the Fermi level lies in the band, and its size is rough", "VASP supplied the band edges' small steps from the k-mesh to the true extrema, and the spin–orbit shift", "the two mixed elements' chemical potentials differ as the energies of formation of CdTe and ZnTe do, or as nearly as the contact allows", "CdZnTe₂ is an ordered crystal, which stands for the alloy with equal parts", "a parent compound's calculated gap is 0.2 to 0.4 eV too narrow, so this crystal's is probably narrower than the real alloy's"], "caution": "Some of these results are doubtful; see the notes after them.", "electron_barrier_eV": 0.66, "hole_barrier_eV": 0.82, "hse06_band_gap_eV": 1.48, "interface_energy_J_per_m2": 1.22, "interface_energy_with_no_reservoir_J_per_m2": 1.58, "values_are": "means over the cells", "cells_without_a_result": 0, "barrier_standard_error_eV": 0.38, "barrier_standard_error_is": "from these cells' scatter", "chemical_potentials_against_the_elements_eV": {"Cd": -0.56, "Zn": -0.56, "Te": -0.56, "Nb": -1.11, "N": -1.11}, "cells": [{"contact_face": "(100)", "contact_strains_percent": [2.2, -4.5], "area_angstrom2": 57.0, "formula": "Cd12N36Nb36Te26Zn12", "electron_barrier_eV": 1.39, "hole_barrier_eV": 0.08, "interface_energy_J_per_m2": 1.09, "k_mesh": [4, 4, 1], "largest_force_eV_per_angstrom": 0.1, "relaxation_settled": true, "thickest_mixed_layer_angstrom": 0.0, "contact_atoms": 72, "contact_atoms_over_3.6_angstrom_from_the_semiconductors": 58, "structure_from_the_learned_potential": {"lattice_angstrom": [[0.0, 6.376, 0.0], [-8.936, 0.0, 0.0], [-1.514, 1.588, 42.774]], "species": ["N", "N", "N", "N", "N", "N", "Nb", "Nb", "Nb", "Nb", "Nb", "Nb", "Nb", "Nb", "Nb", "Nb", "Nb", "Nb", "N", "N", "N", "N", "N", "N", "Te", "Te", "Cd", "Te", "Te", "Zn", "Zn", "Cd", "Cd", "Te", "Te", "Zn", "Te", "Zn", "Te", "Te", "Cd", "Te", "Cd", "Zn", "Te", "Zn", "Te", "Te", "Cd", "Te", "Cd", "Zn", "Te", "Zn", "Te", "Te", "Cd", "Te", "Cd", "Zn", "Te", "Zn", "Te", "Te", "Cd", "Te", "Cd", "Zn", "Zn", "Te", "Te", "Cd", "Te", "Te", "N", "N", "N", "N", "N", "N", "Nb", "Nb", "Nb", "Nb", "Nb", "Nb", "Nb", "Nb", "Nb", "Nb", "Nb", "Nb", "N", "N", "N", "N", "N", "N", "Nb", "Nb", "Nb", "Nb", "Nb", "Nb", "N", "N", "N", "N", "N", "N", "Nb", "Nb", "Nb", "Nb", "Nb", "Nb", "N", "N", "N", "N", "N", "N"], "cartesian_positions_angstrom": [[-5.214, 4.907, -19.222], [-8.18, 4.909, -19.221], [-2.228, 1.691, -19.179], [-2.233, 4.996, -19.206], [-5.215, 1.776, -19.171], [-8.183, 1.773, -19.171], [-0.782, 3.364, -18.972], [-3.676, 3.36, -18.972], [-3.789, 0.13, -18.963], [-0.676, 0.127, -18.966], [-6.7, 3.372, -18.95], [-6.698, 0.127, -18.927], [-2.234, 1.733, -17.021], [-5.228, 1.721, -16.998], [-8.176, 1.723, -16.999], [-2.237, 4.921, -17.015], [-5.183, 4.932, -16.885], [-8.226, 4.931, -16.884], [-3.711, 3.296, -16.81], [-0.757, 3.296, -16.809], [-3.703, 0.17, -16.79], [-0.765, 0.171, -16.794], [-6.702, 3.311, -16.785], [-6.703, 0.152, -16.71], [-4.829, 4.652, -14.06], [-8.6, 4.657, -14.061], [-2.246, 3.734, -13.743], [-6.707, 1.648, -12.546], [-2.239, 1.33, -12.323], [-4.655, 0.102, -12.134], [-8.756, 0.103, -12.131], [-6.705, 3.146, -10.188], [-2.238, 3.144, -10.095], [-4.473, 4.902, -9.991], [-8.939, 4.9, -9.99], [-4.485, 0.011, -7.802], [-6.705, 1.492, -7.85], [-8.924, 0.011, -7.801], [-2.238, 1.464, -7.816], [-4.468, 4.912, -5.585], [-6.702, 3.188, -5.585], [-8.936, 4.912, -5.585], [-2.234, 3.188, -5.585], [-4.468, 0.0, -3.351], [-6.702, 1.464, -3.351], [-8.936, 0.0, -3.351], [-2.234, 1.464, -3.351], [-4.468, 4.912, -1.117], [-6.702, 3.188, -1.117], [-8.936, 4.912, -1.117], [-2.234, 3.188, -1.117], [-4.468, 0.0, 1.117], [-6.702, 1.464, 1.117], [-8.936, 0.0, 1.117], [-2.234, 1.464, 1.117], [-4.468, 4.912, 3.351], [-6.702, 3.188, 3.351], [-8.936, 4.912, 3.351], [-2.234, 3.188, 3.351], [-4.468, 0.0, 5.585], [-6.702, 1.464, 5.585], [-8.936, 0.0, 5.585], [-2.234, 1.464, 5.585], [-4.474, 4.884, 7.763], [-6.7, 3.112, 7.924], [-8.929, 4.883, 7.762], [-2.233, 3.136, 7.87], [-8.754, 0.083, 9.904], [-4.654, 0.083, 9.906], [-2.236, 1.312, 10.083], [-6.705, 1.634, 10.294], [-2.237, 3.707, 11.524], [-8.597, 4.648, 11.843], [-4.811, 4.648, 11.845], [-6.713, 0.162, 14.493], [-6.713, 3.322, 14.569], [-0.776, 0.18, 14.574], [-3.715, 0.18, 14.577], [-0.767, 3.309, 14.597], [-3.724, 3.308, 14.6], [-8.234, 4.94, 14.667], [-5.191, 4.938, 14.67], [-2.246, 4.931, 14.796], [-8.188, 1.733, 14.784], [-5.242, 1.732, 14.784], [-2.245, 1.745, 14.806], [-6.721, 0.119, 16.71], [-6.722, 3.364, 16.737], [-0.697, 0.12, 16.747], [-3.809, 0.128, 16.747], [-0.81, 3.352, 16.758], [-3.695, 3.347, 16.76], [-5.24, 1.768, 16.954], [-8.205, 1.766, 16.956], [-2.249, 1.679, 16.965], [-2.256, 4.986, 16.986], [-8.205, 4.898, 16.996], [-5.233, 4.898, 16.998], [-2.27, 4.954, 19.303], [-8.208, 4.926, 19.294], [-5.218, 4.928, 19.296], [-2.235, 1.722, 19.295], [-8.204, 1.747, 19.301], [-5.257, 1.746, 19.295], [-3.731, 3.318, 19.029], [-0.777, 3.343, 19.029], [-6.72, 3.344, 19.025], [-3.758, 0.17, 19.011], [-0.748, 0.144, 19.01], [-6.722, 0.142, 18.996], [-0.767, 3.336, 21.262], [-6.734, 3.337, 21.265], [-3.732, 3.316, 21.263], [-0.754, 0.135, 21.262], [-6.72, 0.135, 21.256], [-3.759, 0.159, 21.254], [-2.242, 1.73, 21.537], [-8.212, 1.738, 21.55], [-5.247, 1.749, 21.536], [-2.266, 4.93, 21.536], [-8.213, 4.92, 21.539], [-5.223, 4.912, 21.538]]}, "structure_relaxed_in_r2scan": {"lattice_angstrom": [[0.0, 6.376, 0.0], [-8.936, 0.0, 0.0], [-1.507, 1.584, 42.826]], "species": ["N", "N", "N", "N", "N", "N", "Nb", "Nb", "Nb", "Nb", "Nb", "Nb", "Nb", "Nb", "Nb", "Nb", "Nb", "Nb", "N", "N", "N", "N", "N", "N", "Te", "Te", "Cd", "Te", "Te", "Zn", "Zn", "Cd", "Cd", "Te", "Te", "Zn", "Te", "Zn", "Te", "Te", "Cd", "Te", "Cd", "Zn", "Te", "Zn", "Te", "Te", "Cd", "Te", "Cd", "Zn", "Te", "Zn", "Te", "Te", "Cd", "Te", "Cd", "Zn", "Te", "Zn", "Te", "Te", "Cd", "Te", "Cd", "Zn", "Zn", "Te", "Te", "Cd", "Te", "Te", "N", "N", "N", "N", "N", "N", "Nb", "Nb", "Nb", "Nb", "Nb", "Nb", "Nb", "Nb", "Nb", "Nb", "Nb", "Nb", "N", "N", "N", "N", "N", "N", "Nb", "Nb", "Nb", "Nb", "Nb", "Nb", "N", "N", "N", "N", "N", "N", "Nb", "Nb", "Nb", "Nb", "Nb", "Nb", "N", "N", "N", "N", "N", "N"], "cartesian_positions_angstrom": [[-5.254, 4.9, -19.216], [-8.169, 4.94, -19.255], [-2.24, 1.714, -19.125], [-2.229, 5.142, -19.243], [-5.201, 1.872, -19.201], [-8.215, 1.84, -19.23], [-0.858, 3.45, -19.009], [-3.595, 3.459, -18.993], [-3.879, 0.163, -18.963], [-0.598, 0.182, -18.978], [-6.754, 3.351, -19.0], [-6.684, 0.198, -18.963], [-2.236, 1.728, -17.012], [-5.256, 1.69, -17.031], [-8.141, 1.687, -17.042], [-2.253, 4.919, -17.016], [-5.105, 4.989, -16.858], [-8.312, 4.971, -16.876], [-3.747, 3.274, -16.826], [-0.733, 3.275, -16.833], [-3.692, 0.207, -16.708], [-0.783, 0.192, -16.742], [-6.698, 3.383, -16.917], [-6.707, 0.084, -16.677], [-4.835, 4.586, -14.05], [-8.564, 4.581, -14.062], [-2.231, 3.728, -13.802], [-6.699, 1.59, -12.492], [-2.232, 1.328, -12.345], [-4.628, 0.07, -12.134], [-8.77, 0.067, -12.144], [-6.7, 3.135, -10.154], [-2.232, 3.138, -10.094], [-4.468, 4.879, -9.989], [-8.932, 4.88, -9.995], [-4.476, 0.005, -7.798], [-6.701, 1.475, -7.844], [-8.926, 0.004, -7.799], [-2.233, 1.461, -7.825], [-4.468, 4.912, -5.585], [-6.702, 3.188, -5.585], [-8.936, 4.912, -5.585], [-2.234, 3.188, -5.585], [-4.468, 0.0, -3.351], [-6.702, 1.464, -3.351], [-8.936, 0.0, -3.351], [-2.234, 1.464, -3.351], [-4.468, 4.912, -1.117], [-6.702, 3.188, -1.117], [-8.936, 4.912, -1.117], [-2.234, 3.188, -1.117], [-4.468, 0.0, 1.117], [-6.702, 1.464, 1.117], [-8.936, 0.0, 1.117], [-2.234, 1.464, 1.117], [-4.468, 4.912, 3.351], [-6.702, 3.188, 3.351], [-8.936, 4.912, 3.351], [-2.234, 3.188, 3.351], [-4.468, 0.0, 5.585], [-6.702, 1.464, 5.585], [-8.936, 0.0, 5.585], [-2.234, 1.464, 5.585], [-4.474, 4.859, 7.765], [-6.703, 3.1, 7.91], [-8.933, 4.859, 7.762], [-2.236, 3.121, 7.869], [-8.773, 0.035, 9.917], [-4.634, 0.031, 9.923], [-2.236, 1.297, 10.113], [-6.703, 1.561, 10.257], [-2.223, 3.69, 11.584], [-8.55, 4.532, 11.819], [-4.827, 4.545, 11.848], [-6.727, 0.072, 14.444], [-6.732, 3.372, 14.715], [-0.8, 0.168, 14.444], [-3.722, 0.19, 14.483], [-0.755, 3.26, 14.619], [-3.766, 3.252, 14.649], [-8.338, 4.975, 14.626], [-5.135, 4.984, 14.656], [-2.278, 4.907, 14.783], [-8.177, 1.669, 14.801], [-5.276, 1.684, 14.818], [-2.241, 1.674, 14.782], [-6.732, 0.2, 16.742], [-6.704, 3.284, 16.782], [-0.618, 0.177, 16.716], [-3.892, 0.142, 16.741], [-0.899, 3.458, 16.776], [-3.629, 3.453, 16.8], [-5.194, 1.824, 17.011], [-8.243, 1.852, 16.985], [-2.262, 1.704, 16.899], [-2.252, 5.137, 16.99], [-8.171, 4.9, 16.98], [-5.287, 4.903, 17.006], [-2.205, 5.064, 19.277], [-8.168, 4.945, 19.293], [-5.326, 4.927, 19.322], [-2.278, 1.728, 19.302], [-8.276, 1.8, 19.313], [-5.147, 1.764, 19.342], [-3.709, 3.421, 19.109], [-0.807, 3.381, 19.056], [-6.722, 3.288, 19.08], [-3.772, 0.12, 19.027], [-0.725, 0.188, 18.984], [-6.728, 0.237, 19.054], [-0.693, 3.378, 21.26], [-6.73, 3.439, 21.296], [-3.81, 3.316, 21.292], [-0.812, 0.204, 21.253], [-6.708, 0.125, 21.292], [-3.711, 0.266, 21.285], [-2.234, 1.851, 21.564], [-8.183, 1.756, 21.537], [-5.29, 1.777, 21.581], [-2.277, 4.93, 21.468], [-8.24, 5.016, 21.543], [-5.183, 4.993, 21.564]]}}, {"contact_face": "(110)", "contact_strains_percent": [2.2, 1.3], "area_angstrom2": 57.0, "formula": "Cd12N36Nb32Te26Zn14", "electron_barrier_eV": 0.45, "hole_barrier_eV": 1.02, "interface_energy_J_per_m2": 1.22, "k_mesh": [4, 4, 1], "largest_force_eV_per_angstrom": 0.11, "relaxation_settled": true, "thickest_mixed_layer_angstrom": 0.0, "contact_atoms": 68, "contact_atoms_over_3.6_angstrom_from_the_semiconductors": 56, "structure_from_the_learned_potential": {"lattice_angstrom": [[4.468, 6.376, 0.0], [-4.468, 6.376, 0.0], [0.012, 3.198, 42.921]], "species": ["Nb", "Nb", "Nb", "Nb", "N", "N", "N", "N", "Nb", "Nb", "N", "N", "N", "N", "Nb", "Nb", "Nb", "N", "N", "Nb", "N", "N", "Zn", "Zn", "Te", "Te", "Te", "Te", "Cd", "Cd", "Zn", "Te", "Zn", "Te", "Te", "Cd", "Te", "Cd", "Zn", "Te", "Zn", "Te", "Te", "Cd", "Te", "Cd", "Zn", "Te", "Zn", "Te", "Te", "Cd", "Te", "Cd", "Zn", "Te", "Zn", "Te", "Te", "Cd", "Te", "Cd", "Te", "Te", "Zn", "Zn", "Cd", "Cd", "Te", "Te", "Te", "Te", "Zn", "Zn", "N", "N", "Nb", "N", "N", "Nb", "Nb", "Nb", "N", "N", "N", "N", "Nb", "Nb", "N", "N", "N", "N", "Nb", "Nb", "Nb", "Nb", "Nb", "Nb", "Nb", "Nb", "N", "N", "N", "N", "Nb", "Nb", "Nb", "Nb", "N", "N", "N", "N", "Nb", "Nb", "Nb", "Nb", "N", "N", "N", "N"], "cartesian_positions_angstrom": [[2.343, 9.325, -17.338], [-2.12, 6.213, -17.319], [2.317, 6.274, -17.298], [-2.155, 9.298, -17.314], [0.066, 9.464, -17.326], [0.063, 3.078, -17.3], [0.079, 12.445, -17.279], [0.076, 6.131, -17.271], [-0.12, 1.404, -15.853], [-0.113, 7.808, -15.832], [-2.331, 7.834, -15.78], [2.137, 7.738, -15.752], [2.228, 4.595, -15.82], [-2.15, 4.603, -15.743], [-0.242, 10.96, -15.597], [0.186, 4.567, -15.473], [2.204, 9.239, -14.505], [0.169, 9.41, -14.489], [-0.188, 3.016, -14.444], [-2.246, 6.374, -14.499], [-4.305, 6.105, -14.369], [-0.171, 6.127, -14.324], [0.014, 0.044, -12.338], [-0.022, 6.438, -12.3], [-2.24, 7.948, -12.152], [2.237, 7.779, -12.063], [0.018, 11.298, -10.116], [-0.022, 4.924, -10.102], [-2.233, 3.231, -9.896], [2.234, 3.303, -9.862], [-4.467, 6.35, -7.834], [-2.238, 7.816, -7.795], [-0.006, 6.354, -7.827], [2.232, 7.801, -7.777], [0.0, 11.288, -5.585], [2.234, 3.188, -5.585], [0.0, 4.912, -5.585], [2.234, 9.564, -5.585], [-4.468, 6.376, -3.351], [-2.234, 7.841, -3.351], [0.0, 6.376, -3.351], [2.234, 7.841, -3.351], [0.0, 11.288, -1.117], [2.234, 3.188, -1.117], [0.0, 4.912, -1.117], [2.234, 9.564, -1.117], [-4.468, 6.376, 1.117], [-2.234, 7.841, 1.117], [0.0, 6.376, 1.117], [2.234, 7.841, 1.117], [0.0, 11.288, 3.351], [2.234, 3.188, 3.351], [0.0, 4.912, 3.351], [2.234, 9.564, 3.351], [-4.468, 6.376, 5.585], [-2.234, 7.841, 5.585], [0.0, 6.376, 5.585], [2.234, 7.841, 5.585], [0.002, 11.301, 7.839], [2.241, 3.211, 7.776], [0.008, 4.925, 7.844], [2.241, 9.587, 7.778], [-2.228, 7.836, 9.997], [2.236, 7.844, 10.01], [0.003, 12.765, 10.072], [0.006, 6.383, 10.084], [-2.224, 3.322, 12.084], [2.245, 3.263, 12.116], [-0.008, 11.327, 12.335], [0.024, 4.946, 12.355], [-2.217, 7.815, 14.289], [2.234, 7.969, 14.376], [0.019, 6.438, 14.578], [-0.008, 0.094, 14.53], [-0.144, 12.51, 16.541], [0.168, 6.126, 16.605], [2.231, 6.382, 16.712], [0.183, 3.048, 16.71], [-0.178, 9.396, 16.686], [-2.252, 9.248, 16.745], [-0.242, 4.575, 17.827], [0.184, 10.971, 17.703], [2.335, 4.617, 17.971], [-2.235, 4.601, 18.048], [2.151, 7.856, 17.973], [-2.306, 7.773, 18.017], [-0.113, 1.44, 18.065], [-0.083, 7.783, 18.064], [0.084, 12.493, 19.501], [0.089, 6.101, 19.507], [0.071, 3.12, 19.549], [0.075, 9.435, 19.541], [2.314, 9.278, 19.515], [-2.14, 6.262, 19.544], [2.353, 6.25, 19.53], [-2.108, 9.371, 19.61], [-0.127, 10.986, 21.078], [-0.168, 1.417, 20.998], [-0.135, 4.664, 21.086], [-0.158, 7.753, 21.032], [-2.424, 7.817, 21.08], [2.107, 4.662, 21.072], [2.057, 7.749, 21.13], [-2.357, 4.562, 21.024], [2.349, 6.194, 22.667], [2.355, 9.383, 22.591], [-2.121, 6.206, 22.491], [-2.109, 9.39, 22.534], [0.117, 3.022, 22.542], [0.103, 6.197, 22.644], [0.126, 9.385, 22.556], [0.108, 12.588, 22.564], [-0.129, 7.84, 24.085], [-0.159, 10.978, 24.117], [-0.131, 1.441, 24.057], [-0.159, 4.562, 24.157], [-2.407, 4.644, 24.024], [-2.351, 7.782, 24.064], [2.052, 4.544, 24.058], [2.109, 7.813, 24.134]]}, "structure_relaxed_in_r2scan": {"lattice_angstrom": [[4.468, 6.376, 0.0], [-4.468, 6.376, 0.0], [-0.025, 3.147, 42.991]], "species": ["Nb", "Nb", "Nb", "Nb", "N", "N", "N", "N", "Nb", "Nb", "N", "N", "N", "N", "Nb", "Nb", "Nb", "N", "N", "Nb", "N", "N", "Zn", "Zn", "Te", "Te", "Te", "Te", "Cd", "Cd", "Zn", "Te", "Zn", "Te", "Te", "Cd", "Te", "Cd", "Zn", "Te", "Zn", "Te", "Te", "Cd", "Te", "Cd", "Zn", "Te", "Zn", "Te", "Te", "Cd", "Te", "Cd", "Zn", "Te", "Zn", "Te", "Te", "Cd", "Te", "Cd", "Te", "Te", "Zn", "Zn", "Cd", "Cd", "Te", "Te", "Te", "Te", "Zn", "Zn", "N", "N", "Nb", "N", "N", "Nb", "Nb", "Nb", "N", "N", "N", "N", "Nb", "Nb", "N", "N", "N", "N", "Nb", "Nb", "Nb", "Nb", "Nb", "Nb", "Nb", "Nb", "N", "N", "N", "N", "Nb", "Nb", "Nb", "Nb", "N", "N", "N", "N", "Nb", "Nb", "Nb", "Nb", "N", "N", "N", "N"], "cartesian_positions_angstrom": [[2.322, 9.373, -17.325], [-2.152, 6.242, -17.254], [2.342, 6.338, -17.31], [-2.18, 9.235, -17.244], [0.041, 9.448, -17.358], [0.074, 3.207, -17.227], [0.067, 12.394, -17.276], [0.034, 6.195, -17.352], [-0.082, 1.415, -15.853], [-0.12, 7.759, -15.806], [-2.331, 7.909, -15.714], [2.16, 7.7, -15.786], [2.269, 4.602, -15.814], [-2.181, 4.627, -15.724], [-0.211, 11.015, -15.588], [0.263, 4.5, -15.475], [2.19, 9.24, -14.551], [0.178, 9.401, -14.51], [-0.192, 3.071, -14.373], [-2.203, 6.382, -14.496], [-4.32, 6.117, -14.335], [-0.142, 6.152, -14.34], [-0.012, 0.105, -12.364], [0.014, 6.478, -12.344], [-2.231, 7.924, -12.112], [2.231, 7.825, -12.074], [0.005, 11.31, -10.113], [-0.007, 4.924, -10.109], [-2.24, 3.249, -9.909], [2.236, 3.289, -9.857], [-4.47, 6.349, -7.851], [-2.234, 7.81, -7.781], [0.002, 6.348, -7.852], [2.233, 7.816, -7.78], [0.0, 11.288, -5.585], [2.234, 3.188, -5.585], [0.0, 4.912, -5.585], [2.234, 9.564, -5.585], [-4.468, 6.376, -3.351], [-2.234, 7.841, -3.351], [0.0, 6.376, -3.351], [2.234, 7.841, -3.351], [0.0, 11.288, -1.117], [2.234, 3.188, -1.117], [0.0, 4.912, -1.117], [2.234, 9.564, -1.117], [-4.468, 6.376, 1.117], [-2.234, 7.841, 1.117], [0.0, 6.376, 1.117], [2.234, 7.841, 1.117], [0.0, 11.288, 3.351], [2.234, 3.188, 3.351], [0.0, 4.912, 3.351], [2.234, 9.564, 3.351], [-4.468, 6.376, 5.585], [-2.234, 7.841, 5.585], [0.0, 6.376, 5.585], [2.234, 7.841, 5.585], [0.002, 11.307, 7.83], [2.231, 3.219, 7.78], [-0.005, 4.934, 7.842], [2.234, 9.578, 7.799], [-2.236, 7.853, 9.992], [2.229, 7.845, 10.023], [-0.0, 12.768, 10.082], [-0.008, 6.384, 10.111], [-2.229, 3.305, 12.123], [2.23, 3.303, 12.102], [-0.002, 11.339, 12.327], [-0.001, 4.966, 12.372], [-2.239, 7.858, 14.256], [2.216, 7.974, 14.399], [-0.025, 6.507, 14.642], [-0.019, 0.14, 14.551], [-0.17, 12.462, 16.503], [0.136, 6.176, 16.632], [2.183, 6.372, 16.769], [0.168, 3.053, 16.666], [-0.173, 9.413, 16.701], [-2.227, 9.241, 16.731], [-0.195, 4.468, 17.857], [0.279, 11.013, 17.73], [2.24, 4.575, 17.972], [-2.218, 4.632, 18.059], [2.133, 7.9, 18.014], [-2.336, 7.729, 17.945], [-0.117, 1.379, 18.064], [-0.119, 7.822, 18.028], [0.092, 12.366, 19.461], [0.033, 6.115, 19.561], [0.047, 3.134, 19.558], [0.011, 9.378, 19.592], [2.317, 9.263, 19.502], [-2.182, 6.381, 19.465], [2.322, 6.228, 19.507], [-2.163, 9.374, 19.557], [-0.118, 10.961, 21.13], [-0.115, 1.359, 20.852], [-0.104, 4.728, 21.2], [-0.133, 7.638, 21.167], [-2.392, 7.836, 21.105], [2.171, 4.636, 21.104], [2.129, 7.721, 21.116], [-2.264, 4.578, 21.021], [2.383, 6.264, 22.741], [2.329, 9.247, 22.664], [-2.062, 6.173, 22.499], [-2.105, 9.388, 22.576], [0.05, 3.031, 22.592], [0.159, 6.136, 22.783], [0.119, 9.358, 22.579], [0.16, 12.623, 22.492], [-0.117, 7.803, 24.09], [-0.133, 11.043, 24.049], [-0.145, 1.371, 24.011], [-0.093, 4.581, 24.39], [-2.32, 4.621, 24.046], [-2.3, 7.783, 24.128], [2.092, 4.504, 24.116], [2.128, 7.745, 24.305]]}}, {"contact_face": "(110)", "contact_strains_percent": [2.2, 1.3], "area_angstrom2": 85.5, "formula": "Cd18N54Nb55Te39Zn17", "electron_barrier_eV": 0.12, "hole_barrier_eV": 1.36, "interface_energy_J_per_m2": 1.35, "rough_electron_barriers_at_the_semiconductors_upper_and_lower_faces_from_the_field_in_its_middle_eV": [-0.3, 0.54], "k_mesh": [4, 2, 1], "largest_force_eV_per_angstrom": 0.119, "relaxation_settled": true, "thickest_mixed_layer_angstrom": 0.0, "contact_atoms": 109, "contact_atoms_over_3.6_angstrom_from_the_semiconductors": 81, "structure_from_the_learned_potential": {"lattice_angstrom": [[4.468, 6.376, 0.0], [-8.936, 6.376, 0.0], [-2.286, 4.281, 43.168]], "species": ["Nb", "Nb", "Nb", "Nb", "Nb", "Nb", "N", "N", "N", "N", "N", "N", "Nb", "Nb", "Nb", "N", "N", "Nb", "N", "N", "N", "N", "Nb", "Nb", "N", "Nb", "Nb", "N", "N", "N", "N", "Nb", "Nb", "N", "Nb", "Nb", "Zn", "Zn", "Te", "Te", "Te", "Te", "Te", "Te", "Te", "Te", "Cd", "Cd", "Cd", "Zn", "Te", "Zn", "Te", "Zn", "Te", "Te", "Cd", "Te", "Cd", "Te", "Cd", "Zn", "Te", "Zn", "Te", "Zn", "Te", "Te", "Cd", "Te", "Cd", "Te", "Cd", "Zn", "Te", "Zn", "Te", "Zn", "Te", "Te", "Cd", "Te", "Cd", "Te", "Cd", "Zn", "Te", "Zn", "Te", "Zn", "Te", "Te", "Cd", "Te", "Cd", "Te", "Cd", "Zn", "Zn", "Zn", "Te", "Te", "Te", "Te", "Te", "Te", "Cd", "Cd", "Te", "Cd", "Nb", "Nb", "Nb", "Nb", "N", "N", "N", "Nb", "N", "Nb", "N", "Nb", "N", "Nb", "Nb", "Nb", "Nb", "N", "N", "N", "Nb", "N", "N", "N", "Nb", "N", "N", "N", "N", "N", "N", "Nb", "Nb", "Nb", "Nb", "Nb", "Nb", "Nb", "N", "Nb", "N", "Nb", "N", "Nb", "N", "Nb", "N", "Nb", "N", "Nb", "N", "Nb", "N", "Nb", "N", "Nb", "N", "Nb", "N", "Nb", "N", "Nb", "N", "Nb", "N", "Nb", "N", "Nb", "N", "Nb", "N", "Nb", "N"], "cartesian_positions_angstrom": [[1.549, 5.43, -18.444], [0.118, 0.137, -18.368], [-1.461, 4.371, -18.358], [-4.453, 3.297, -18.274], [-2.855, 8.651, -18.317], [-5.904, 7.593, -18.257], [-0.689, 2.238, -18.392], [0.85, 7.594, -18.401], [-2.248, 6.485, -18.365], [2.333, 3.36, -18.339], [-5.09, 5.478, -18.347], [-3.744, 10.727, -18.323], [-6.74, 5.209, -16.9], [-0.774, 7.257, -16.879], [0.719, 3.029, -16.848], [0.002, 5.146, -16.902], [3.015, 6.151, -16.857], [-2.236, 1.943, -16.804], [-3.049, 4.042, -16.784], [-4.421, 8.308, -16.776], [-7.506, 7.281, -16.745], [-1.516, 9.398, -16.687], [-3.883, 6.127, -16.618], [-5.086, 10.472, -16.566], [0.768, 7.616, -15.406], [-1.445, 4.435, -15.417], [1.544, 5.526, -15.401], [-5.28, 5.617, -15.361], [-3.694, 11.025, -15.353], [-2.181, 6.545, -15.387], [-0.713, 2.428, -15.35], [-2.86, 8.413, -15.299], [-6.001, 7.986, -15.326], [2.198, 3.507, -15.338], [-4.313, 3.122, -15.268], [-0.16, 0.511, -15.227], [-6.676, 5.056, -13.957], [0.008, 5.118, -13.119], [-2.695, 3.842, -13.037], [2.671, 6.319, -13.017], [-4.463, 8.223, -12.982], [-1.439, 9.167, -12.919], [-7.481, 7.292, -12.912], [0.006, 4.98, -10.261], [-4.512, 5.211, -10.058], [-4.441, 11.373, -10.09], [-2.345, 3.532, -9.781], [2.268, 3.478, -9.638], [-2.168, 9.942, -9.526], [-4.488, 6.386, -7.767], [-2.21, 7.8, -7.797], [-8.964, 6.319, -7.842], [-6.747, 7.821, -7.788], [0.028, 6.372, -7.868], [2.23, 7.856, -7.883], [-4.468, 4.912, -5.585], [-2.234, 9.564, -5.585], [-4.468, 11.288, -5.585], [2.234, 3.188, -5.585], [0.0, 4.912, -5.585], [-2.234, 3.188, -5.585], [-4.468, 6.376, -3.351], [-2.234, 7.841, -3.351], [-8.936, 6.376, -3.351], [-6.702, 7.841, -3.351], [0.0, 6.376, -3.351], [2.234, 7.841, -3.351], [-4.468, 4.912, -1.117], [-2.234, 9.564, -1.117], [-4.468, 11.288, -1.117], [2.234, 3.188, -1.117], [0.0, 4.912, -1.117], [-2.234, 3.188, -1.117], [-4.468, 6.376, 1.117], [-2.234, 7.841, 1.117], [-8.936, 6.376, 1.117], [-6.702, 7.841, 1.117], [0.0, 6.376, 1.117], [2.234, 7.841, 1.117], [-4.468, 4.912, 3.351], [-2.234, 9.564, 3.351], [-4.468, 11.288, 3.351], [2.234, 3.188, 3.351], [0.0, 4.912, 3.351], [-2.234, 3.188, 3.351], [-4.468, 6.376, 5.585], [-2.234, 7.841, 5.585], [-8.936, 6.376, 5.585], [-6.702, 7.841, 5.585], [0.0, 6.376, 5.585], [2.234, 7.841, 5.585], [-4.428, 4.872, 7.81], [-2.185, 9.505, 7.887], [-4.45, 11.191, 7.723], [2.202, 3.176, 7.798], [-0.056, 4.869, 7.79], [-2.247, 3.066, 7.927], [0.045, 0.331, 9.462], [-4.475, 6.815, 9.544], [-0.026, 6.698, 9.626], [-6.729, 7.972, 10.102], [2.263, 7.767, 10.327], [-2.22, 7.968, 10.353], [-0.714, 5.349, 13.221], [-8.294, 6.856, 13.299], [-3.89, 3.81, 13.326], [-2.152, 8.953, 13.348], [1.649, 7.482, 13.411], [-5.096, 8.408, 13.352], [2.921, 4.663, 13.644], [-0.053, 2.947, 14.47], [-2.215, 4.72, 15.628], [0.688, 5.679, 15.68], [-6.718, 7.434, 15.645], [-1.492, 2.467, 15.747], [-2.993, 6.67, 15.73], [-5.977, 5.511, 15.756], [3.761, 6.51, 15.79], [1.401, 3.442, 15.716], [-0.736, 9.773, 15.836], [0.001, 7.745, 15.794], [-3.726, 8.661, 15.846], [-4.512, 10.834, 15.814], [1.494, 8.428, 17.14], [2.794, 4.082, 17.107], [-3.072, 11.534, 17.187], [-4.54, 6.232, 17.141], [-3.722, 4.156, 17.17], [-5.377, 8.325, 17.167], [-0.797, 5.228, 17.23], [-1.547, 7.315, 17.193], [-8.217, 7.319, 17.225], [-2.306, 9.426, 17.261], [2.163, 6.256, 17.212], [-0.088, 3.134, 17.329], [0.075, 7.633, 18.75], [-4.54, 10.758, 18.732], [-5.916, 5.469, 18.756], [-2.991, 6.528, 18.755], [-1.484, 2.269, 18.778], [1.529, 3.345, 18.795], [-3.766, 8.647, 18.717], [-6.655, 7.581, 18.758], [-2.237, 4.412, 18.741], [0.799, 5.501, 18.772], [-0.687, 9.743, 18.73], [3.752, 6.521, 18.724], [-0.084, 3.063, 20.253], [-3.792, 4.139, 20.296], [-4.547, 6.256, 20.299], [-8.282, 7.305, 20.25], [1.433, 8.399, 20.305], [-2.311, 9.428, 20.233], [-6.037, 10.51, 20.317], [-0.814, 5.198, 20.242], [-3.066, 11.547, 20.216], [2.208, 6.282, 20.281], [-1.558, 7.32, 20.218], [-5.288, 8.391, 20.292], [3.766, 6.521, 21.82], [0.002, 7.565, 21.759], [-0.737, 9.703, 21.804], [-4.416, 10.763, 21.776], [0.777, 5.466, 21.742], [-2.907, 6.524, 21.766], [-6.702, 7.574, 21.756], [-1.43, 2.271, 21.817], [-3.694, 8.643, 21.795], [1.45, 3.311, 21.799], [-2.18, 4.406, 21.792], [-5.98, 5.435, 21.779], [-6.03, 10.492, 23.254], [-0.762, 5.221, 23.299], [-1.547, 7.332, 23.322], [-5.333, 8.343, 23.303], [-0.084, 3.073, 23.392], [-3.762, 4.13, 23.278], [-3.083, 11.567, 23.337], [2.162, 6.226, 23.331], [-4.521, 6.257, 23.238], [-8.243, 7.339, 23.319], [1.402, 8.36, 23.278], [-2.35, 9.447, 23.302]]}, "structure_relaxed_in_r2scan": {"lattice_angstrom": [[4.468, 6.376, 0.0], [-8.936, 6.376, 0.0], [-2.245, 4.294, 43.32]], "species": ["Nb", "Nb", "Nb", "Nb", "Nb", "Nb", "N", "N", "N", "N", "N", "N", "Nb", "Nb", "Nb", "N", "N", "Nb", "N", "N", "N", "N", "Nb", "Nb", "N", "Nb", "Nb", "N", "N", "N", "N", "Nb", "Nb", "N", "Nb", "Nb", "Zn", "Zn", "Te", "Te", "Te", "Te", "Te", "Te", "Te", "Te", "Cd", "Cd", "Cd", "Zn", "Te", "Zn", "Te", "Zn", "Te", "Te", "Cd", "Te", "Cd", "Te", "Cd", "Zn", "Te", "Zn", "Te", "Zn", "Te", "Te", "Cd", "Te", "Cd", "Te", "Cd", "Zn", "Te", "Zn", "Te", "Zn", "Te", "Te", "Cd", "Te", "Cd", "Te", "Cd", "Zn", "Te", "Zn", "Te", "Zn", "Te", "Te", "Cd", "Te", "Cd", "Te", "Cd", "Zn", "Zn", "Zn", "Te", "Te", "Te", "Te", "Te", "Te", "Cd", "Cd", "Te", "Cd", "Nb", "Nb", "Nb", "Nb", "N", "N", "N", "Nb", "N", "Nb", "N", "Nb", "N", "Nb", "Nb", "Nb", "Nb", "N", "N", "N", "Nb", "N", "N", "N", "Nb", "N", "N", "N", "N", "N", "N", "Nb", "Nb", "Nb", "Nb", "Nb", "Nb", "Nb", "N", "Nb", "N", "Nb", "N", "Nb", "N", "Nb", "N", "Nb", "N", "Nb", "N", "Nb", "N", "Nb", "N", "Nb", "N", "Nb", "N", "Nb", "N", "Nb", "N", "Nb", "N", "Nb", "N", "Nb", "N", "Nb", "N", "Nb", "N"], "cartesian_positions_angstrom": [[1.396, 5.348, -18.335], [0.017, 0.054, -18.482], [-1.522, 4.327, -18.335], [-4.634, 3.228, -18.215], [-2.837, 8.62, -18.287], [-5.919, 7.576, -18.181], [-0.82, 2.164, -18.435], [0.691, 7.609, -18.433], [-2.306, 6.467, -18.414], [2.296, 3.334, -18.395], [-5.18, 5.452, -18.4], [-3.823, 10.651, -18.29], [-6.834, 5.175, -16.984], [-0.912, 7.241, -16.878], [0.656, 2.98, -17.004], [-0.14, 5.085, -16.822], [2.94, 6.07, -16.892], [-2.319, 1.869, -16.79], [-3.128, 3.984, -16.819], [-4.42, 8.248, -16.708], [-7.638, 7.195, -16.793], [-1.574, 9.386, -16.588], [-4.037, 6.071, -16.657], [-5.182, 10.351, -16.576], [0.668, 7.567, -15.445], [-1.539, 4.287, -15.395], [1.458, 5.423, -15.432], [-5.407, 5.602, -15.382], [-3.815, 11.04, -15.388], [-2.318, 6.51, -15.433], [-0.763, 2.396, -15.383], [-2.89, 8.394, -15.308], [-6.141, 7.97, -15.411], [2.064, 3.476, -15.342], [-4.311, 3.105, -15.216], [-0.327, 0.438, -15.286], [-6.819, 5.02, -13.951], [-0.025, 5.014, -13.1], [-2.726, 3.718, -12.994], [2.626, 6.227, -13.043], [-4.701, 8.2, -12.912], [-1.62, 9.127, -12.872], [-7.486, 7.286, -12.86], [-0.004, 4.953, -10.246], [-4.506, 5.206, -10.041], [-4.433, 11.374, -10.067], [-2.359, 3.502, -9.819], [2.283, 3.451, -9.709], [-2.16, 9.884, -9.66], [-4.49, 6.39, -7.776], [-2.209, 7.814, -7.808], [-8.954, 6.319, -7.851], [-6.745, 7.837, -7.788], [0.021, 6.369, -7.892], [2.231, 7.852, -7.876], [-4.468, 4.912, -5.585], [-2.234, 9.564, -5.585], [-4.468, 11.288, -5.585], [2.234, 3.188, -5.585], [0.0, 4.912, -5.585], [-2.234, 3.188, -5.585], [-4.468, 6.376, -3.351], [-2.234, 7.841, -3.351], [-8.936, 6.376, -3.351], [-6.702, 7.841, -3.351], [0.0, 6.376, -3.351], [2.234, 7.841, -3.351], [-4.468, 4.912, -1.117], [-2.234, 9.564, -1.117], [-4.468, 11.288, -1.117], [2.234, 3.188, -1.117], [0.0, 4.912, -1.117], [-2.234, 3.188, -1.117], [-4.468, 6.376, 1.117], [-2.234, 7.841, 1.117], [-8.936, 6.376, 1.117], [-6.702, 7.841, 1.117], [0.0, 6.376, 1.117], [2.234, 7.841, 1.117], [-4.468, 4.912, 3.351], [-2.234, 9.564, 3.351], [-4.468, 11.288, 3.351], [2.234, 3.188, 3.351], [0.0, 4.912, 3.351], [-2.234, 3.188, 3.351], [-4.468, 6.376, 5.585], [-2.234, 7.841, 5.585], [-8.936, 6.376, 5.585], [-6.702, 7.841, 5.585], [0.0, 6.376, 5.585], [2.234, 7.841, 5.585], [-4.443, 4.862, 7.796], [-2.205, 9.486, 7.922], [-4.446, 11.216, 7.74], [2.219, 3.172, 7.821], [-0.046, 4.861, 7.773], [-2.246, 3.059, 7.951], [0.03, 0.369, 9.491], [-4.507, 6.802, 9.536], [0.008, 6.688, 9.616], [-6.727, 8.001, 10.132], [2.255, 7.82, 10.308], [-2.222, 7.9, 10.314], [-0.677, 5.289, 13.267], [-8.28, 6.744, 13.311], [-3.88, 3.708, 13.375], [-2.027, 8.51, 13.443], [1.627, 7.409, 13.669], [-5.044, 8.21, 13.44], [3.019, 4.483, 13.794], [-0.047, 2.797, 14.564], [-2.274, 4.673, 15.686], [0.702, 5.445, 15.73], [-6.783, 7.264, 15.738], [-1.475, 2.37, 15.86], [-3.046, 6.52, 15.696], [-5.938, 5.39, 15.685], [3.704, 6.526, 15.76], [1.393, 3.25, 15.836], [-0.782, 9.88, 15.84], [0.039, 7.664, 15.979], [-3.71, 8.423, 15.916], [-4.554, 10.692, 15.964], [1.571, 8.255, 17.244], [2.788, 3.932, 17.182], [-3.033, 11.345, 17.109], [-4.514, 6.017, 17.327], [-3.737, 3.906, 17.304], [-5.31, 8.14, 17.284], [-0.755, 5.016, 17.297], [-1.502, 7.083, 17.122], [-8.275, 7.057, 17.374], [-2.253, 9.206, 17.317], [2.18, 6.046, 17.303], [-0.092, 2.936, 17.485], [0.051, 7.561, 18.83], [-4.529, 10.634, 18.756], [-6.116, 5.325, 18.78], [-2.864, 6.484, 18.764], [-1.501, 2.119, 18.922], [1.538, 3.221, 18.855], [-3.706, 8.564, 18.954], [-6.584, 7.477, 18.851], [-2.184, 4.297, 18.79], [0.802, 5.391, 18.948], [-0.816, 9.595, 18.96], [3.707, 6.355, 18.946], [-0.076, 2.965, 20.324], [-3.802, 4.068, 20.286], [-4.556, 6.154, 20.128], [-8.187, 7.18, 20.376], [1.415, 8.34, 20.437], [-2.41, 9.309, 20.469], [-6.075, 10.406, 20.313], [-0.833, 5.076, 20.388], [-3.209, 11.382, 20.37], [2.225, 6.197, 20.455], [-1.529, 7.254, 20.344], [-5.302, 8.28, 20.414], [3.827, 6.482, 21.992], [0.031, 7.574, 21.909], [-0.743, 9.688, 21.798], [-4.559, 10.638, 21.872], [0.815, 5.444, 21.877], [-3.008, 6.444, 21.789], [-6.61, 7.547, 21.989], [-1.426, 2.224, 21.913], [-3.798, 8.499, 22.045], [1.398, 3.289, 21.896], [-2.311, 4.315, 21.846], [-5.98, 5.431, 21.785], [-6.076, 10.42, 23.359], [-0.753, 5.084, 23.401], [-1.583, 7.208, 23.393], [-5.368, 8.262, 23.596], [-0.161, 2.981, 23.543], [-3.887, 3.992, 23.414], [-3.131, 11.5, 23.316], [2.224, 6.148, 23.507], [-4.554, 6.201, 23.312], [-8.222, 7.283, 23.458], [1.465, 8.328, 23.464], [-2.319, 9.353, 23.431]]}}], "notes_on_the_results": {"notes": ["in cell 3 the two interfaces together are rich in the semiconductor's anions, as the search could choose among a face's endings and add atoms; a real contact with fewer to draw on could have another barrier", "at this strain the contact's ideal crystal is unstable, and distorts in the cell as it does in the bulk; the interface energy is rough, since a thin film needn't distort just as that bulk does, and each 0.03 eV an atom between them is worth about 0.3 J/m², or 25% of the interface energy", "at electron barriers under 0.16 eV the Fermi level is inside r²SCAN's own conduction band, whose electrons may hold the barrier up", "the search could add or remove atoms at the chemical potentials given, as if from a reservoir, and the interface energy includes what that gained; had the two crystals been their only source, with pure elements left over or the alloy's proportions shifted, the same cells would give 1.58 J/m², or less if those elements reacted in turn"]}, "run_times": ["structure search with the learned potential PET-MAD, 5 runs (120 to 189 atoms): 455 to 1,018 s each on 16 vCPUs (AMD EPYC).", "r²SCAN relaxation in our DFT code, 3 runs (120 to 183 atoms): 261 to 1,348 s each on 16 vCPUs (AMD EPYC).", "r²SCAN single point in our DFT code (122 atoms): 1,029 s on 16 vCPUs (AMD EPYC).", "r²SCAN single point in our DFT code (120 atoms): 240 s on 16 vCPUs (AMD EPYC).", "r²SCAN single point in our DFT code (183 atoms): 109 s on 60 vCPUs (AMD EPYC).", "relaxation of the strained bulk contact with the learned potential PET-MAD, 3 runs (2 atoms): 16 to 18 s each on 4 vCPUs (AMD EPYC).", "relaxations of a shaken bulk supercell with the learned potential PET-MAD, 3 runs (48 to 72 atoms): 38 to 81 s each on 16 vCPUs (AMD EPYC).", "r²SCAN relaxation of a bulk supercell of the contact in our DFT code, 3 runs (48 to 72 atoms): 13 to 201 s each on 16 vCPUs (AMD EPYC, Intel Xeon).", "r²SCAN single point of a bulk supercell of the contact in our DFT code, 6 runs (48 to 72 atoms): 31 to 123 s each on 16 vCPUs (AMD EPYC, Intel Xeon).", "r²SCAN single points of the bulk references in our DFT code (2 atoms): 8 s on 16 vCPUs (Intel Xeon)."]}